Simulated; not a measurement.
{"formula": "HgSnBi2", "space_group": "R-3m", "property": "plasma frequency and Fermi velocity", "method": {"name": "r²SCAN+rVV10", "program": "The DFT code and BoltzTraP2 26.3.1", "known_error": "In our tests on 28 metals, its plasma frequencies missed the measured ones by 13% in the median and were mostly too high, most of all in the magnets Fe and FeSn, at 1.7 and 2.6 times the measured."}, "notes": ["BoltzTraP2 interpolated the bands from 1248 irreducible k-points. The sums over the Fermi surface are at 300 K, without spin–orbit coupling. The plasma frequency is Drude's, unscreened. All electrons are taken to have one mean free path λ, which isn't calculated. Correlations that make electrons heavier are left out."], "structure": {"cell": {"a": 4.378, "c": 21.464}, "sites": [["Hg", "3a", 0, 0, 0], ["Sn", "3b", 0, 0, 0.5], ["Bi", "6c", 0, 0, 0.2509]], "relaxed_in": "r²SCAN+rVV10", "starting_structure": "a calculated one from the Alexandria database"}, "values": {"plasma_frequency_eV": 8.29, "rms_fermi_velocity_1e5_m_per_s": 12.3, "resistivity_times_mean_free_path_1e-16_ohm_m2": 9.23, "lowest_plasma_frequency_eV": 8.07, "highest_plasma_frequency_eV": 8.72, "resistivity_times_mean_free_path_along_best_axis_1e-16_ohm_m2": 8.55, "resistivity_times_mean_free_path_along_worst_axis_1e-16_ohm_m2": 9.61}, "ground_state": {"method": "r²SCAN+rVV10", "program": "dft", "energy_above_hull_meV_per_atom": 100, "magnetic_order": "none"}, "notes_on_the_results": {"notes": ["The plasma frequency is 8.07 eV in the ab plane and 8.72 along c, with a root mean square of 8.29. On their own k-mesh, these sums have 0.52 states per eV and atom at the Fermi level.", "The resistivity times λ is 9.61 × 10⁻¹⁶ Ω m² in the ab plane and 8.55 along c, with a harmonic mean of 9.23."]}, "run_times": {"this_property": ["r²SCAN+rVV10 single point with band energies, 2 runs (4 atoms, 392 k-points): 12 s (bands at 88 k-points) and 16 s (bands at 169 k-points) on 4 vCPUs (AMD EPYC).", "r²SCAN+rVV10 single point with band energies, 5 runs (4 atoms, 392 k-points): from 6 s (bands at 320 k-points) to 14 s (bands at 1,248 k-points) on 16 vCPUs (AMD EPYC), summing to 42 s.", "BoltzTraP2, band interpolation and Boltzmann transport, 4 runs (4 atoms, 6 bands): from 14 s (512 irreducible k-points) to 19 s (1,248 irreducible k-points) on 4 vCPUs (Intel Xeon), summing to 63 s.", "Together these used 17 vCPU-minutes."]}}